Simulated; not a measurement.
{"title": "Diffusion of H through HfN, as an interstitial", "series": ["H in conducting nitrides, between the sites", "Light impurities in HfN, between the sites"], "method": "Plane-wave PAW DFT in VASP 6.6.1, in a neutral periodic cell of the ideal crystal, of fixed size, with no spin–orbit coupling. The supercells have no spin, though PBEsol tested the guest's main structures for a moment. The learned potentials PET-OMat-S 1.0 and PET-MAD-S 1.6 proposed structures and shaped the optimiser's steps, and give none of the values. r²SCAN relaxed them with quicker settings: a coarse 2×2×2 k-mesh, a smearing of 0.2 eV, a cutoff of 400 eV, and softer PAW datasets, some with fewer semicore shells. Those also gave the guest's force constants, by central differences with the host held still. Its final energies are single points at 500 eV, with the recommended or harder datasets, on a 6×6×6 mesh in the coarse mesh's density (Harris's energy), extrapolated from a smearing of 0.1 eV to none. For those each structure was given any symmetry that it had within 0.1 Å, and stretched to those datasets' lattice, which was relaxed at 800 eV. r²SCAN+rVV10, PBEsol and RPBE gave single points at those structures on the coarse mesh, stretched to each one's own lattice (for r²SCAN+rVV10 only to first order, by the pressure), and take r²SCAN's correction for the mesh and its force constants. Each relaxed its own gases and elements.", "search": "Between them the potentials found 6 forms and tried 30 paths. r²SCAN's runs on those that could matter numbered 3 for single points, 1 for relaxations and 1 for searches for saddles. Each new saddle that converged was followed down to its ends. Twenty random cases were searched again, harder and from another seed but with the same potentials. They gave no path that was over 0.02 eV (1%) lower. The guest may push out a host atom that stays near, but the crystal has no other defect. In a real film, grain boundaries are often much faster than the lattice.", "definitions": "A migration barrier is the highest saddle of the lowest path found on which the guest can travel without end in those directions, over its lowest form. Directions are on the conventional cell's three axes. The diffusivity is a lone interstitial's, from harmonic transition-state theory for each hop found, summed over the crystal's network of them. It counts only the guest's own vibrations, and leaves out the host's, tunnelling, recrossing, expansion, melting and changes of phase. The theory fails where a barrier is under a few kT, and an error of 0.1 eV is 0.75 decades at 400 °C. The activation energy and D₀ are those of the tangent to ln D against 1/kT. The permeability is the interstitials' steady flux times a film's thickness, with 1 bar of each named gas on one side and no guest on the other. It assumes a dilute solution, surfaces in equilibrium with the gases, and that no compound of the guest forms, so under a reactive gas it's only a coefficient, to be scaled down to the guest's real activity. A relaxation volume is the defect's swelling of the crystal at a fixed shape: the rise in the cell's pressure times its volume, over the bulk modulus for an even scaling of the perfect crystal. A free crystal's can differ much where the crystal is anisotropic or its atoms shift under pressure, and a small one even in sign. The strain energy is roughly what the even swelling would release, and hasn't been taken off.", "known_errors": "The main method was set against measurements of hydrogen in compounds: 1 of its activation energies was off by 22% (0.10 eV too high). That had too few cases for a verdict. Any other quantity here is unchecked. In tests, a still finer mesh moved barriers by up to 0.04 eV (3%) in eight cases, harder datasets at 600 eV by up to 0.01 eV (1%) in six, and a self-consistent density by as much in five. The fine mesh's own correction can be 0.2 eV (about 10%), so the path that the coarse one chose may not be quite the lowest. The cell's size wasn't tested. Relaxation volumes come from the coarse mesh, and were up to 12% off for five interstitials, and probably about 20% for copper's vacancy, though one doubtful test gave 50%. A hop that seemed to lie well under the highest had only one single point, which can miss its top.", "host": {"name": "HfN", "structure": "rock salt", "space_group": "Fm-3m (225)", "r²SCAN lattice constants, Å": [4.522, 4.522, 4.522], "r²SCAN bulk modulus, under a uniform stretch with no relaxation, GPa": 291, "supercell": "128 sites, about 13 Å or more from their images", "formation energy, eV per atom": {"r²SCAN": -1.92, "r²SCAN+rVV10": -2.01, "PBEsol": -1.9, "RPBE": -1.49}, "r²SCAN mean Bader charges, e": {"Hf": 1.97, "N": -1.97}}, "traps": "In r²SCAN, the Hf vacancy binds this guest by 0.28 eV. In r²SCAN, the N vacancy binds this guest by 1.67 eV. Such traps lower the effective diffusivity, but not the steady permeation by interstitials.", "values": {"migration barrier in all three dimensions, eV": {"static": {"r²SCAN": 1.44, "r²SCAN+rVV10": 1.47, "PBEsol": 1.46, "RPBE": 1.33}, "with zero-point energies": {"r²SCAN": 1.42, "r²SCAN+rVV10": 1.45, "PBEsol": 1.43, "RPBE": 1.3}}, "agreement": "r²SCAN, r²SCAN+rVV10, PBEsol and RPBE put the lowest static barrier from 1.33 to 1.47 eV, a spread of 10% of r²SCAN's value.", "diffusivity": {"log₁₀ D, with D in m²/s": {"100 °C": {"r²SCAN": -25.5, "r²SCAN+rVV10": -25.9, "PBEsol": -25.7, "RPBE": -24.0}, "400 °C": {"r²SCAN": -16.8, "r²SCAN+rVV10": -17.0, "PBEsol": -16.9, "RPBE": -15.9}, "800 °C": {"r²SCAN": -12.7, "r²SCAN+rVV10": -12.8, "PBEsol": -12.7, "RPBE": -12.1}}, "activation energy at 400 °C, eV": {"r²SCAN": 1.46, "r²SCAN+rVV10": 1.49, "PBEsol": 1.48, "RPBE": 1.35}, "log₁₀ D₀ at 400 °C, with D₀ in m²/s": {"r²SCAN": -5.8, "r²SCAN+rVV10": -5.8, "PBEsol": -5.8, "RPBE": -5.8}}, "r²SCAN's diffusivity of deuterium over that of H": {"100 °C": 0.78, "400 °C": 0.8, "800 °C": 0.76}, "log₁₀ of the permeability, in atoms m⁻¹ s⁻¹": {"under H₂": {"100 °C": {"r²SCAN": -20.6, "r²SCAN+rVV10": -20.7, "PBEsol": -20.8, "RPBE": -20.8}, "400 °C": {"r²SCAN": -2.8, "r²SCAN+rVV10": -2.9, "PBEsol": -2.9, "RPBE": -2.9}, "800 °C": {"r²SCAN": 5.5, "r²SCAN+rVV10": 5.4, "PBEsol": 5.4, "RPBE": 5.4}}}}, "the lowest form, in r²SCAN": {"form": "The guest lies 1.95 Å from the nearest site, which is one of N.", "guest's nearest atoms' distances, Å": {"Hf": [1.92, 1.92, 1.92, 1.92], "N": [2.1, 2.1, 2.1, 2.1]}, "guest's Bader charge, e": -0.52, "guest's Bader volume, Å³": 3.4, "quanta of the guest's vibrations, meV": [184, 184, 184], "relaxation volume, Å³": 3.1, "strain energy of the fixed cell, eV": 0.01, "atoms around the guest (x y z from it, Å)": "Hf -1.11 -1.11 1.11; Hf -1.11 1.11 -1.11; Hf 1.11 -1.11 -1.11; Hf 1.11 1.11 1.11; N -1.21 -1.21 -1.21; N -1.21 1.21 1.21; N 1.21 -1.21 1.21; N 1.21 1.21 -1.21"}, "the highest saddle for travel in all three dimensions, in r²SCAN": {"on a hop in which": "the guest moves 2.26 Å", "form": "The guest lies 1.6 Å from the nearest site, which is one of Hf.", "guest's nearest atoms' distances, Å": {"Hf": [1.67, 1.67], "N": [1.86, 1.86]}, "guest's Bader charge, e": -0.48, "guest's Bader volume, Å³": 3.6, "quanta of the guest's vibrations across the path, meV": [144, 356], "relaxation volume, Å³": 5.3, "strain energy of the fixed cell, eV": 0.02, "atoms around the guest (x y z from it, Å)": "Hf -1.18 0.00 -1.18; Hf 1.18 0.00 1.18; N -1.32 0.00 1.32; N 1.32 0.00 -1.32; Hf -1.13 -2.24 1.13; Hf -1.13 2.24 1.13; Hf 1.13 -2.24 -1.13; Hf 1.13 2.24 -1.13; N -1.13 -2.25 -1.13; N 1.13 -2.25 1.13; N 1.13 2.25 1.13; N -1.13 2.25 -1.13"}, "path": {"about": "These hops can be repeated without end, with any steps between forms that differ by under 0.35 Å, which are taken to have no barrier and aren't listed. Energies here are r²SCAN's with the quicker settings, which can be 0.1 eV or more off, over form A, which is the lowest. A form with no energy wasn't fully relaxed in DFT, and its shape may be a learned potential's.", "forms": {"A": {"energy, eV": 0.0, "form": "The guest lies 1.95 Å from the nearest site, which is one of N.", "guest's nearest atoms' distances, Å": {"Hf": [1.92, 1.92, 1.92, 1.92], "N": [2.1, 2.1, 2.1, 2.1]}}}, "hops": [{"from": "A", "to": "A", "in which": "the guest moves 2.26 Å", "top, eV": 1.46}]}, "run_times": ["a perfect crystal, relaxed in r²SCAN in VASP, 3 runs (2 atoms): 105 to 262 s each on 32 vCPUs (AMD EPYC, Intel Xeon).", "a perfect crystal, relaxed in PBEsol in VASP, 2 runs (2 atoms): 87 to 167 s each on 32 vCPUs (AMD EPYC).", "a perfect crystal, relaxed in RPBE in VASP, 2 runs (2 atoms): 69 to 115 s each on 32 vCPUs (AMD EPYC).", "a perfect crystal, relaxed in r²SCAN+rVV10 in VASP, 2 runs (2 atoms): 176 to 200 s each on 32 vCPUs (AMD EPYC).", "a reference gas, relaxed in r²SCAN in VASP, with its vibrations, 2 runs (2 atoms): 197 to 351 s each on 16 vCPUs (AMD EPYC).", "a reference gas, relaxed in PBEsol in VASP, with its vibrations, 2 runs (2 atoms): 131 to 195 s each on 16 vCPUs (AMD EPYC).", "a reference gas, relaxed in RPBE in VASP, with its vibrations, 2 runs (2 atoms): 90 to 185 s each on 16 vCPUs (AMD EPYC).", "a reference gas, relaxed in r²SCAN+rVV10 in VASP, with its vibrations, 2 runs (2 atoms): 550 to 1,448 s each on 16 vCPUs (AMD EPYC).", "single points in r²SCAN and r²SCAN+rVV10 in VASP, with Bader charges by critic2, and r²SCAN's levels on the fine mesh, 3 runs (128 to 129 atoms): 4,059 to 8,889 s each on 32 vCPUs (AMD EPYC, Intel Xeon).", "a PBEsol single point in VASP, on the coarse mesh, 3 runs (128 to 129 atoms): 1,040 to 2,064 s each on 16 vCPUs (AMD EPYC, Intel Xeon).", "a RPBE single point in VASP, on the coarse mesh, 3 runs (128 to 129 atoms): 1,872 to 1,927 s each on 16 vCPUs (AMD EPYC, Intel Xeon).", "a search for forms and paths with the learned potential PET-OMat-S 1.0, which only proposes structures (129 atoms): 457 s on 8 vCPUs (AMD EPYC).", "a search for forms and paths with the learned potential PET-MAD-S 1.6, which only proposes structures (129 atoms): 648 s on 8 vCPUs (AMD EPYC).", "the choice of the next runs, with any further paths from the learned potential PET-OMat-S 1.0, 3 runs: 1 to 3 s each on 4 vCPUs (AMD EPYC, Intel Xeon).", "a r²SCAN single point in VASP, to screen a proposed structure, 3 runs (129 atoms): 666 to 1,141 s each on 16 vCPUs (AMD EPYC).", "a r²SCAN relaxation in VASP, with the guest's force constants (129 atoms): 3,429 s on 32 vCPUs (AMD EPYC).", "a r²SCAN search for a saddle in VASP, with the guest's force constants and a descent to its ends (129 atoms): 4,361 s on 32 vCPUs (AMD EPYC).", "PBEsol single points in VASP, with and without spin, 2 runs (129 atoms): 1,906 to 2,160 s each on 16 vCPUs (AMD EPYC)."]}